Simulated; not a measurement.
{"property": "binding energies and charge levels of a defect pair", "host": "α-quartz SiO₂", "formula": "SiO2", "space_group": "P3_221", "defect": "C on a site of Si next to Zr on a site of Si", "symbol": "C_Si–Zr_Si", "method": "The defects' values and the gaps are calculated by DFT, and not measured. The main ones are the hybrid HSE06's, with PBE0's and r²SCAN's beside them where those were obtained. The program is the DFT code, a plane-wave PAW code, at 420 eV, with one mean-value k-point in each supercell. In every functional the cell is held at r²SCAN's lattice, and the host's sites and the distances between them are r²SCAN's. At each charge r²SCAN relaxed many starts in the small cell (sites, bonds made or broken, spins and random moves), and the best of those in the main cell. HSE06 then relaxed the best few at the charges that might be stable, with further starts where a carrier might settle on one atom. PBE0, whose gap is wider, relaxed HSE06's lowest states again. Charged cells have Kumagai and Oba's correction (Phys. Rev. B 89, 195205), by our own code, with the static permittivity. Band edges are the perfect crystal's in the same functional, a hybrid's from a coarse mesh plus r²SCAN's change to a fine one, and they aren't shifted to the measured gap. As a check of the size, r²SCAN's lowest structures were relaxed again in the large cell. There is no spin–orbit coupling, dispersion term or vibrational energy. Each run's spin is collinear and fixed. Open shells with no net spin were tried only on dangling bonds in a covalent crystal, or where some moments had turned over by themselves. Holes on separate anions were mostly tried only with parallel spins, so their net spin is undecided.", "known_error": "Against 60 measured levels of pairs, most of them in Si and none a deep one in an oxide, this method's HSE06 missed by 0.09 eV on average and by at most 0.42, so close levels or spins may be in the wrong order, and 14 of the 60 came out metastable or at or beyond a band's edge. Against 18 measured binding energies HSE06 missed by 0.21 eV on average and by at most 0.74, nearly always binding too strongly. Other functionals' values weren't checked against measurements. Levels in wide-gap oxides and nitrides are probably less sure, since they move with the share of exact exchange. The large cell moved about 95% of r²SCAN's levels and bindings by 0.09 eV or less, though it tends to move a layered host's further. Searching 61 defects again, with three times the random moves, found a lower state in HSE06 for 5 of them, by 0.2 to 0.5 eV, and at 7 of 183 stable charges.", "definitions": "The two parts are nearest neighbours of their kinds of site, except where an atom has left its site and joins them, and an interstitial lies beside its partner or on an atom beside it. A binding energy is the separate parts' energy less the pair's, so it's positive where they attract. At a fixed charge the parts share it in the cheapest way that their counted states allow, which may leave a hole (h⁺) or an electron (e⁻) to the crystal. At a given Fermi level each has its own stable charge, and electrons come and go at that level. A neutral defect is the lowest of its neutral state and its charged ones with their carriers given to the crystal, at the band's edge or self-trapped. Each charge has the lowest sites, shape and spin that were found for it, so a level may join states on unlike sites. Levels are thermodynamic. Stable charges, structures and unlabelled values are HSE06's. A level at or just beyond an edge is of a localised state, and may lie inside the real gap, above all where HSE06's is too narrow. Another functional's values are for the same charges, from its own valence band, and may lie outside its own gap. They're left out where no such state was obtained in it, or its lowest isn't counted. A state isn't counted if a carrier has over 30% of its weight spread on the far half of the atoms, so shallow, hydrogen-like levels are missing, and such a donor or acceptor shows as charged across the gap. Nor is one in which the host breaks down at an extreme charge, by joining its anions with more holes than the parts bring or by further atoms leaving their sites, though most that have a milder charge's shape do count, as do most pairs with v_O at +2. Such states weren't searched in full. A state's energy is its cell's less the perfect cell's, with its electrons exchanged at the valence band's top and no reservoir for its atoms. Its nearest atoms are in Å from its middle. An atom's moment is the spin in its share of the cell, which can be a neighbour's dangling bond's. A small v is a vacancy.", "notes_with_values_in_HSE06_unless_they_name_another_method": ["Some of these results are doubtful; see the notes after them."], "band_gap_eV": {"HSE06": 7.78, "PBE0": 8.55, "r2SCAN": 6.6}, "binding_energies": {"at_fixed_charge": [{"reaction": "C_Si(+1) + Zr_Si(0) → C_Si–Zr_Si(+1)", "binding_eV": {"HSE06": 1.02, "PBE0": 1.02, "r2SCAN": 1.05, "r2SCAN_in_the_large_cell": 0.95}}, {"reaction": "C_Si(0) + Zr_Si(0) → C_Si–Zr_Si(0)", "binding_eV": {"HSE06": 0.66, "PBE0": 0.66, "r2SCAN": 0.73, "r2SCAN_in_the_large_cell": 0.65}}, {"reaction": "C_Si(0) + Zr_Si(-1) → C_Si–Zr_Si(-1)", "binding_eV": {"HSE06": 1.73, "PBE0": 1.74, "r2SCAN": 1.84, "r2SCAN_in_the_large_cell": 1.75}}, {"reaction": "C_Si(-2) + Zr_Si(0) → C_Si–Zr_Si(-2)", "doubt": "Undecided, since in HSE06 it would move by +1.1 eV with the rearranged states that aren't counted.", "binding_eV": {"HSE06": 2.7, "PBE0": 2.72, "r2SCAN": 2.79}}], "by_fermi_level_in_HSE06": [{"fermi_level": "the valence band's top", "reaction": "C_Si(+1) + Zr_Si(0) → C_Si–Zr_Si(+1)", "binding_eV": {"HSE06": 1.02}}, {"fermi_level": "mid-gap", "reaction": "C_Si(0) + Zr_Si(0) → C_Si–Zr_Si(0)", "binding_eV": {"HSE06": 0.66}}, {"fermi_level": "the conduction band's bottom", "reaction": "C_Si(-2) + Zr_Si(-1) → C_Si–Zr_Si(-2) + e⁻", "doubt": "Undecided, since in HSE06 it would move by +1.1 eV with the rearranged states that aren't counted.", "binding_eV": {"HSE06": 2.42}}], "between_neutral_defects_in_HSE06": {"binding_eV": {"HSE06": 0.66}, "with_their_carriers_in_the_crystal": []}}, "stable_charges_in_HSE06": [1, 0, -1, -2], "charge_transition_levels": [{"transition": "(+1/0)", "above_valence_band_eV": {"HSE06": 1.16, "PBE0": 1.56, "r2SCAN": 0.38, "r2SCAN_in_the_large_cell": 0.34}, "below_conduction_band_in_HSE06_eV": 6.63}, {"transition": "(0/-1)", "above_valence_band_eV": {"HSE06": 6.44, "PBE0": 6.83, "r2SCAN": 5.44, "r2SCAN_in_the_large_cell": 5.47}, "below_conduction_band_in_HSE06_eV": 1.34}, {"transition": "(-1/-2)", "above_valence_band_eV": {"HSE06": 6.76, "PBE0": 7.14, "r2SCAN": 5.73}, "below_conduction_band_in_HSE06_eV": 1.03}], "parts_alone": {"C_Si": {"stable_charges_in_HSE06": [1, 0, -2], "charge_transition_levels": [{"transition": "(+1/0)", "above_valence_band_eV": {"HSE06": 0.8, "PBE0": 1.2, "r2SCAN": 0.06, "r2SCAN_in_the_large_cell": 0.04}, "below_conduction_band_in_HSE06_eV": 6.98}, {"transition": "(0/-2)", "above_valence_band_eV": {"HSE06": 7.62, "PBE0": 8.01, "r2SCAN": 6.61, "r2SCAN_in_the_large_cell": 6.65}, "below_conduction_band_in_HSE06_eV": 0.16}], "levels_of_metastable_charges_between": [{"transition": "(-1/-2)", "above_valence_band_eV": {"HSE06": 7.36, "PBE0": 7.76, "r2SCAN": 6.46, "r2SCAN_in_the_large_cell": 6.46}, "below_conduction_band_in_HSE06_eV": 0.42}]}, "Zr_Si": {"stable_charges_in_HSE06": [0, -1], "charge_transition_levels": [{"transition": "(0/-1)", "above_valence_band_eV": {"HSE06": 7.5, "PBE0": 7.9, "r2SCAN": 6.55, "r2SCAN_in_the_large_cell": 6.57}, "below_conduction_band_in_HSE06_eV": 0.28}]}}, "states": [{"method": "HSE06", "charge": 2, "stable_for_fermi_levels_eV": null, "net_spin_μB": 2, "structure": "One Zr lies 0.83 Å from a 4-fold site of Si, with 6 O at 1.88 to 2.74 Å. One C lies between the sites, with 3 O at 1.25 to 1.30 Å. A 4-fold site of Si is empty, 2.61 Å from the Zr and 1.01 Å from the C. Those two atoms are 3.04 Å apart. Its largest moments, in μB, are 0.90 on O and 0.79 on O.", "energy_eV": {"HSE06": -3159.12}, "of_which_Kumagai_Oba_correction_eV": 1.54}, {"method": "HSE06", "charge": 1, "stable_for_fermi_levels_eV": [0.0, 1.16], "net_spin_μB": 1, "structure": "One Zr lies 0.36 Å from a 4-fold site of Si, with 4 O at 1.90 to 2.08 Å. One C lies 0.96 Å from a 4-fold site of Si, with 3 O at 1.24 to 1.29 Å. Those two atoms are 3.13 Å apart. Its largest moments, in μB, are 0.91 on O.", "energy_eV": {"HSE06": -3159.894}, "of_which_Kumagai_Oba_correction_eV": 0.429, "nearest_atoms": ["Zr -1.40 0.18 0.68", "C 1.40 -0.18 -0.68", "O 0.58 -0.28 0.25", "O 2.57 0.30 -0.48", "O 1.07 -0.56 -1.87", "O -2.23 -1.30 1.56", "O -1.44 1.46 2.08", "O -2.70 0.77 -0.57", "O -0.06 1.89 -1.36"], "next_state_found": {"method": "HSE06", "higher_by_eV": {"HSE06": 0.32}, "net_spin_μB": 1, "structure": "One C lies 0.99 Å from a 4-fold site of Si, with 3 O at 1.25 to 1.29 Å. One Zr lies 0.90 Å from a 4-fold site of Si, with 5 O at 1.87 to 2.41 Å. Those two atoms are 2.94 Å apart. Its largest moments, in μB, are 0.90 on O."}}, {"method": "HSE06", "charge": 0, "stable_for_fermi_levels_eV": [1.16, 6.44], "net_spin_μB": 0, "structure": "One C lies on a 4-fold site of Si, with 4 O at 1.35 to 1.40 Å. One Zr lies 0.31 Å from a 4-fold site of Si, with 4 O at 1.92 to 1.96 Å. Those two atoms are 3.09 Å apart.", "energy_eV": {"HSE06": -3158.738}, "of_which_Kumagai_Oba_correction_eV": 0, "nearest_atoms": ["C 1.25 0.19 -0.89", "Zr -1.25 -0.19 0.89", "O 0.54 -0.39 0.10", "O 1.22 -0.62 -2.01", "O 2.54 0.42 -0.45", "O 0.68 1.41 -1.25", "O -2.52 0.49 -0.38", "O -1.27 1.10 2.32", "O -2.03 -1.76 1.69"], "next_state_found": {"method": "HSE06", "higher_by_eV": {"HSE06": 0.03}, "net_spin_μB": 0, "structure": "One C lies on a 4-fold site of Si, with 4 O at 1.35 to 1.41 Å. One Zr lies on a 4-fold site of Si, with 4 O at 1.91 to 1.96 Å. Those two atoms are 3.13 Å apart."}}, {"method": "HSE06", "charge": -1, "stable_for_fermi_levels_eV": [6.44, 6.76], "net_spin_μB": 1, "structure": "One Zr lies 0.73 Å from a 4-fold site of Si, with 5 O at 1.94 to 2.14 Å. One C lies between the sites, with 3 O at 1.30 to 1.38 Å. A 4-fold site of Si is empty, 2.38 Å from the Zr and 1.32 Å from the C. Those two atoms are 3.04 Å apart. Its largest moments, in μB, are 0.64 on C and 0.10 on O.", "energy_eV": {"HSE06": -3152.294}, "of_which_Kumagai_Oba_correction_eV": 0.277, "nearest_atoms": ["Zr -1.58 0.30 0.73", "C 1.14 -0.69 -0.21", "O 0.12 -0.75 0.60", "O 0.84 -0.74 -1.55", "O 2.05 0.29 0.08", "O -0.67 1.60 -0.70", "O -1.74 1.39 2.34", "O -3.15 0.59 -0.37", "O -2.54 -1.20 1.77"], "next_state_found": {"method": "HSE06", "higher_by_eV": {"HSE06": 0.13}, "net_spin_μB": 1, "structure": "One O lies between the sites, with 1 C at 1.31 Å, 1 Zr at 2.10 Å and 6 O at 2.29 to 2.83 Å. One C lies 0.81 Å from a 4-fold site of Si, with 3 O at 1.31 to 1.37 Å and 1 Zr at 2.49 Å. One Zr lies about midway between a 4-fold site of Si and a 2-fold site of O, both empty, with 5 O at 1.94 to 2.15 Å and 1 C at 2.49 Å. Its largest moments, in μB, are 0.52 on C and 0.15 on O."}}, {"method": "HSE06", "charge": -2, "stable_for_fermi_levels_eV": [6.76, 7.78], "net_spin_μB": 0, "structure": "One O lies between the sites, with 1 C at 1.25 Å, 5 O at 2.22 to 2.81 Å, 1 Zr at 2.24 Å and 2 Si at 2.41 to 2.82 Å. One C lies between the sites, with 2 O at 1.25 to 1.31 Å and 1 Zr at 2.17 Å. One Zr lies 0.79 Å from a 2-fold site of O, with 6 O at 2.00 to 2.36 Å and 1 C at 2.17 Å. A 4-fold site of Si is empty, 2.72 Å from the O, 2.99 Å from the C and 1.22 Å from the Zr. A 4-fold site of Si is empty, 2.21 Å from the O, 1.26 Å from the C and 1.91 Å from the Zr. The two empty sites are 3.06 Å apart.", "energy_eV": {"HSE06": -3145.537}, "of_which_Kumagai_Oba_correction_eV": 1.205, "nearest_atoms": ["O -1.10 0.30 -0.72", "C -0.44 1.10 -0.02", "Zr 0.58 -0.78 0.28", "O -0.87 2.33 0.18", "O 1.83 -0.47 -1.29", "O -0.06 -2.42 -1.08", "O -0.91 -0.27 2.03", "O 1.79 0.50 1.46", "O 1.77 -2.15 1.12", "O -2.76 1.97 -1.72"], "next_state_found": {"method": "HSE06", "higher_by_eV": {"HSE06": 0.57}, "net_spin_μB": 0, "structure": "One O lies between the sites, with 1 C at 1.28 Å, 1 Zr at 2.12 Å, 3 O at 2.13 to 2.76 Å and 1 Si at 2.63 Å. One C lies 0.76 Å from a 2-fold site of O, with 2 O at 1.28 to 1.36 Å. One Zr lies 0.75 Å from a 2-fold site of O, with 6 O at 1.98 to 2.28 Å. A 4-fold site of Si is empty, 2.84 Å from the O, 3.85 Å from the C and 1.19 Å from the Zr. A 4-fold site of Si is empty, 1.57 Å from the O, 1.47 Å from the C and 1.92 Å from the Zr. The two empty sites are 3.06 Å apart."}}, {"method": "HSE06", "charge": -3, "stable_for_fermi_levels_eV": null, "net_spin_μB": 1, "structure": "One O lies between the sites, with 1 C at 1.31 Å, 1 Si at 1.80 Å, 1 O at 2.33 Å and 1 Zr at 2.87 Å. One C lies between the sites, with 2 O at 1.31 to 1.42 Å and 1 Zr at 2.15 Å. One Zr lies about midway between a 4-fold site of Si and a 2-fold site of O, both empty, with 5 O at 2.00 to 2.87 Å and 1 C at 2.15 Å. A 4-fold site of Si is empty, 2.37 Å from the O, 1.56 Å from the C and 2.20 Å from the Zr. Its largest moments, in μB, are 0.56 on C, 0.12 on O and 0.12 on Zr.", "energy_eV": {"HSE06": -3136.416}, "of_which_Kumagai_Oba_correction_eV": 2.77}], "search": {"charges_tried": [-4, -3, -2, -1, 0, 1, 2, 3, 4], "r2SCAN_relaxations_in_the_small_cell": 583, "r2SCAN_relaxations_in_the_main_cell": 71, "HSE06_relaxations": 29}, "host_crystal": {"lattice": "relaxed in r²SCAN", "primitive_cell_Å": ["4.9208 0.0000 0.0000", "-2.4604 4.2615 0.0000", "0.0000 0.0000 5.4165"], "atoms_Å": ["Si 2.3079 0.0000 3.6110", "Si -1.1539 1.9987 1.8055", "Si 1.3064 2.2628 0.0000", "O -1.0889 3.1153 2.9720", "O 0.3069 1.7608 1.1665", "O 0.7820 3.6469 4.7775", "O 3.2424 0.6146 2.4444", "O 1.3715 1.1462 4.2499", "O 2.7673 2.5007 0.6389"], "static_permittivity_in_r2SCAN_xx_yy_zz": [4.4, 4.4, 4.6], "supercells": {"small": {"atoms": 72, "nearest_image_Å": 10.1}, "main": {"atoms": 144, "nearest_image_Å": 13, "matrix": [[-2, 1, 0], [-2, -3, 0], [2, 1, 2]], "k_point": [0.23, -0.23, -0.25]}, "large": {"atoms": 288, "nearest_image_Å": 16.9}}}, "notes_on_the_results": {"notes_with_values_in_HSE06_unless_they_name_another_method": ["C_Si–Zr_Si(-2) has rearranged so that the Zr lies 0.79 Å from a site of O, so its binding and levels aren't those of a plain pair on nearest sites.", "C_Si–Zr_Si(-2) has more of the host's atoms off their sites than at 0, so its further carriers may be held by the rearranged host as much as by the defect.", "C_Si–Zr_Si(-2) has a state in which atoms of the host have left their sites, which isn't counted, whether the host or a guest holds the further electrons. It would lie under the more positive charges for a Fermi level above 5.85 eV. The state that is given lies 1.51 eV above it.", "C_Si–Zr_Si(+2) has a state in which atoms of the host have joined or left their sites, which isn't counted, whether the host or a guest holds the further holes. It would lie under the less positive charges for a Fermi level below 0.37 eV.", "C_Si(-2) has more electrons than such parts usually hold, near the conduction band, so some may be the host's own.", "C_Si(-2) has a state in which atoms of the host have left their sites, which isn't counted, whether the host or a guest holds the further electrons. It would lie under the more positive charges for a Fermi level above 7.39 eV. The state that is given lies 0.45 eV above it.", "C_Si(+2) has a state in which atoms of the host have joined or left their sites, which isn't counted, whether the host or a guest holds the further holes. It would lie under the less positive charges for a Fermi level below 0.59 eV.", "Zr_Si(-2) has a state in which atoms of the host have left their sites to take the further electrons, which isn't counted. It would lie under the more positive charges for a Fermi level above 7.19 eV."]}, "run_times": ["search of many r²SCAN relaxations, four at a time, in the small cell, 11 runs (72 atoms): 638 to 2,305 s each on 16 vCPUs (AMD EPYC, Intel Xeon).", "r²SCAN relaxation, in the main cell, 72 runs: 29 to 238 s each on 8 vCPUs (AMD EPYC, Intel Xeon).", "HSE06 band edges, in the primitive cell (9 atoms): 14 s on 32 vCPUs (AMD EPYC).", "r²SCAN band edges, in the primitive cell, 2 runs (9 atoms): 5 to 16 s each on 32 vCPUs (AMD EPYC).", "HSE06 relaxation, in the main cell, 30 runs: 5 to 30 s each on one H100.", "r²SCAN relaxation, in the large cell: 27 s on 32 vCPUs (AMD EPYC).", "r²SCAN relaxation, in the large cell, 4 runs: 6 to 9 s each on one H100.", "PBE0 relaxation, in the main cell, 5 runs: 5 to 8 s each on one H100.", "PBE0 band edges, in the primitive cell (9 atoms): 12 s on 32 vCPUs (AMD EPYC)."]}